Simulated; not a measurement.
{"formula": "In2TeO6", "space_group": "Pnnm", "property": "electric field gradients and quadrupole couplings", "method": {"name": "r²SCAN", "program": "dft", "known_error": "In our tests on 74 crystals, 83 quadrupole couplings of various elements lay typically 10% from the measured ones, and within 25% four times in five, though small ones can be far off."}, "notes": ["The gradients are for atoms at rest. Vzz is the tensor's principal value of largest size. A coupling is the size of eQVzz/h, for the isotope's tabulated quadrupole moment Q (Stone, IAEA, INDC(NDS)-0833, 2021). A site's number counts its element's sites in the structure's order.", "Spin–orbit coupling is left out, which can move the gradients at and beside In and Te. In our tests it moved some heavy elements' by next to nothing, and Bi's in Bi₂Se₃ by over half.", "The remaining notes are on the crystal's structure and ground state.", "The gap of an oxide of Zn, Cd, In or tetravalent Sn in r²SCAN is often half the real one."], "caution": "Some of these results are doubtful; see the notes after them.", "structure": {"cell": {"a": 5.071, "b": 5.405, "c": 8.764}, "sites": [["In", "4e", 0, 0, 0.1959], ["Te", "2c", 0, 0.5, 0], ["O", "4g", 0.1925, 0.1966, 0], ["O", "8h", 0.2143, 0.653, 0.1576]], "relaxed_in": "r²SCAN", "starting_structure": "a calculated one from the Alexandria database"}, "values": {"sites": {"In": {"Vzz_1e21_V_per_m2": -2.83, "asymmetry": 0.52, "Vzz_axis": "at 40° to its shortest bond (to O)", "isotope": "115In", "quadrupole_coupling_size_MHz": 52.8, "highest_NQR_line_MHz": 8.61}, "Te": {"Vzz_1e21_V_per_m2": -9.2, "asymmetry": 0.27}, "O1": {"Vzz_1e21_V_per_m2": 10.3, "asymmetry": 0.44, "isotope": "17O", "quadrupole_coupling_size_MHz": 6.36, "highest_NQR_line_MHz": 1.84}, "O2": {"Vzz_1e21_V_per_m2": -11.1, "asymmetry": 0.83, "isotope": "17O", "quadrupole_coupling_size_MHz": 6.88, "highest_NQR_line_MHz": 1.87}}}, "ground_state": {"method": "r²SCAN", "program": "dft", "energy_above_hull_meV_per_atom": 40, "magnetic_order": "none"}, "notes_on_the_results": {"notes": ["By Löwdin's projections, In's p orbital along the axis of Vzz holds 0.38 electrons, and the two across it 0.37 each on average. These counts move charge from anions to cations, so they compare only between sites with like neighbours, and to about 0.03 electron. In our tests an imbalance of under 0.2 electron followed the gradient poorly.", "Where the asymmetry is near 1, Vzz's sign and axis say little.", "The remaining notes are on the crystal's structure and ground state.", "The crystal lies 40 meV per atom above another structure of this formula, one from the Materials Project in space group P321."]}, "run_times": {"this_property": ["r²SCAN single point with electric field gradients (18 atoms, 150 k-points): 14 s on 4 vCPUs (AMD EPYC).", "r²SCAN single point (18 atoms, 150 k-points): 21 s on 4 vCPUs (AMD EPYC).", "Together these used 2.3 vCPU-minutes."]}}